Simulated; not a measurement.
{"molecule": "Ge(OH)4", "what": "The cross section and rate for the ionisation of tetrahydroxygermane by electrons, with its polarisability, in the gas", "formula": "H4GeO4", "ligands": {"OH": "hydroxo"}, "about": "Each species is calculated as one molecule in vacuum, in its lowest form found. Molecules are chosen to fill series, and some have never been made.", "series": ["The ions of M(OH)4, in the gas", "The ions of Ge(OH)3X, in the gas", "The ions of GeX4, in the gas", "The ions of GeH₄₋ₙ(OH)ₙ, in the gas", "The ions of GeMe₄₋ₙ(OH)ₙ, in the gas", "The ions of GeF₄₋ₙ(OH)ₙ, in the gas", "The ions of GeCl₄₋ₙ(OH)ₙ, in the gas", "The ions of Ge(OH)ₙ, in the gas"], "method": {"structure": "The lowest form found of the neutral, a singlet, from starts that the learned potential OrbMol-v2 proposed. It was relaxed in ωB97X-D3(BJ), in PySCF.", "cross_section": "The binary-encounter-Bethe (BEB) model of Kim and Rudd (Phys. Rev. A 50, 3954), a formula with no fitted constant, on the binding and kinetic energies of Hartree–Fock orbitals from PySCF 2.15.1. Those are in def2-TZVP. The level with the largest share (99%) of the orbital that ωB97X-D3(BJ)'s ion lacks is moved to ωB97M-V's vertical ionisation energy, as is any that lies above that, and the others keep Hartree–Fock's energies, which are often too deep. The rates depend strongly on those levels, so they're rougher than the peak. It's the total over all the ions that a collision gives, but leaves out excitation followed by autoionisation. Orbitals of like energies are listed together. Atoms beyond Ne have that basis uncontracted, and SBKJC core potentials, after Huo and Kim (Chem. Phys. Lett. 319, 576). Ionisation from those cores is left out.", "on_G₀W₀'s_levels": "The same sum, on ωB97X-D3(BJ)'s orbitals in that basis, with their binding energies from PySCF's G₀W₀ (density-fitted, by analytic continuation), and with no level moved. Each estimates a band of the photoelectron spectrum, without spin–orbit coupling, though beyond about 20 eV a real band often breaks up into satellites. Levels that DFT puts deeper than 40 eV only keep DFT's energies, and are marked so. A level's make-up is Löwdin's, in the free atoms' orbitals.", "dipole_and_polarisability": "ωB97M-V without its VV10 term, in PySCF, with all electrons in x2c-TZVPPall and diffuse functions. The polarisability is the electronic part alone, from the dipole in small static fields."}, "checks_against_measurements": ["On 13 measured peak cross sections of main-group molecules (etchants, CO2 and halides of Si, Ga, Ge and Sn), BEB on Hartree–Fock's levels is off by a mean of 1.54 Å² (20.6%), and it misses the limits that were set beforehand (20% in values, 50% in their differences, and 85% of those with the right sign). Its mean signed error is -9.8%, and its largest is 3.71 Å². Its differences between related molecules are 38% off, and 10 of the 11 that are clearly not zero have the right sign. On those 13, BEB on G₀W₀'s levels is off by 22.7%, and misses the limits too. On 7 more (alcohols, oxides of nitrogen and C2H2), which are too few to judge, the two are off by 12.5% and 20.6%, or 16.1% and 19.5% with a rough value for SiMe4.", "The rates, and the cross sections away from the peak, aren't checked.", "On 240 measured photoelectron bands up to 20 eV, of 50 small closed-shell molecules with no metal (matched in order), G₀W₀ is off by a mean of 0.24 eV (1.6%) and at most 1.0 eV, which passes the limit of 3% that was set beforehand. On 58 measured first bands of closed shells, many with heavy atoms, G₀W₀ is off by a mean of 0.15 eV (1.3%) and at most 0.5 eV, which passes the limit of 3% that was set beforehand. Radicals' aren't checked.", "On 16 measured polarisabilities (of hydrides, halides, three metallocenes and OsO4), ωB97M-V is off by a mean of 0.31 Å³ (3.6%), which passes the limit of 6% that was set beforehand, as do its trends. It had no case like this one, so this counts as unchecked."], "vertical_ionisation_energy_eV": {"ωB97M-V": 11.93, "PBE0-D3(BJ)": 11.41, "r²SCAN-D4": 10.92, "B2GP-PLYP-D3(BJ)": 11.98, "CCSD(T)": 12.11}, "Hartree–Fock_orbitals_[binding_eV,kinetic_eV,electrons]": [[13.8, 62.2, 4, "moved to the ionisation energy"], [13.9, 61.0, 2], [14.5, 57.9, 2], [15.0, 58.1, 4], [15.7, 52.7, 2], [15.9, 59.6, 2], [18.9, 49.5, 6], [21.3, 40.6, 2], [36.1, 72.9, 6], [37.2, 65.7, 2], [559.8, 794.4, 8]], "BEB_cross_section_Å²": {"12 eV": 0.00756, "15 eV": 0.42, "20 eV": 2.03, "30 eV": 5.08, "50 eV": 8.09, "70 eV": 9.17, "100 eV": 9.45, "200 eV": 8.14, "500 eV": 5.09, "1000 eV": 3.16}, "its_peak": {"eV": 94, "Å²": 9.46}, "BEB_rate_coefficient_for_Maxwellian_electrons_m³_per_s": {"kT = 2 eV": {"value": 6.7e-17, "with_the_methods'_highest_and_lowest_ionisation_energies": [6.3e-17, 1.1e-16]}, "kT = 3 eV": {"value": 8.1e-16, "with_the_methods'_highest_and_lowest_ionisation_energies": [7.8e-16, 1.1e-15]}, "kT = 5 eV": {"value": 7.3e-15, "with_the_methods'_highest_and_lowest_ionisation_energies": [7.1e-15, 8.5e-15]}, "kT = 10 eV": {"value": 4.9e-14, "with_the_methods'_highest_and_lowest_ionisation_energies": [4.8e-14, 5.3e-14]}}, "on_G₀W₀'s_levels": {"G₀W₀_levels_[binding_eV,kinetic_eV,electrons,make-up]": [[12.2, 63.6, 4, "99% O 2p"], [12.5, 61.9, 2, "98% O 2p"], [12.8, 58.4, 2, "99% O 2p"], [13.6, 59.4, 4, "90% O 2p"], [14.2, 53.2, 2, "84% O 2p"], [14.4, 61.6, 2, "81% O 2p"], [17.6, 50.7, 6, "72% O 2p"], [19.9, 40.6, 2, "64% O 2p, 23% Ge 4s"], [31.2, 73.5, 6, "74% O 2s"], [32.2, 64.6, 2, "68% O 2s"], [523.2, 793.9, 8, "100% O 1s", "DFT's"]], "BEB_cross_section_Å²": {"15 eV": 0.717, "20 eV": 2.71, "30 eV": 6.04, "50 eV": 9.31, "70 eV": 10.4, "100 eV": 10.6, "200 eV": 9.02, "500 eV": 5.59, "1000 eV": 3.46}, "its_peak": {"eV": 91, "Å²": 10.6}, "BEB_rate_coefficient_for_Maxwellian_electrons_m³_per_s": {"kT = 2 eV": 9.3e-17, "kT = 3 eV": 1.1e-15, "kT = 5 eV": 9.3e-15, "kT = 10 eV": 5.9e-14}, "agreement": "Its first level, at 12.22 eV, is 2% above ωB97M-V's vertical ionisation energy. Its peak is 12% above that on Hartree–Fock's levels, and its rate at kT = 3 eV is 35% above theirs."}, "in_ωB97M-V": {"dipole_moment_D": 0.05, "mean_polarisability_Å³": 6.71}, "atoms_in_ωB97X-D3(BJ)_Å": "Ge 0.000 0.000 0.000; O 1.743 -0.022 -0.221; H 2.211 -0.282 0.578; O -0.692 1.516 0.557; H -0.921 2.102 -0.170; O -0.350 -1.190 1.245; H -1.171 -1.005 1.710; O -0.701 -0.308 -1.582; H -0.129 -0.847 -2.136", "run_times": ["ωB97X-D3(BJ) relaxations of a neutral species, with its vibrations, and its single points in four functionals and with spin–orbit coupling, and its ions at that structure, its Hartree–Fock orbitals and its dipole in small fields, in PySCF (9 atoms): 613 s on 4 vCPUs (AMD EPYC).", "ωB97X-D3(BJ) single points of a neutral and its cation, with the neutral's Hartree–Fock orbitals and G0W0 levels, in PySCF (9 atoms): 63 s on 4 vCPUs (Intel Xeon)."]}